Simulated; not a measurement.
{"formula": "LaScO3", "space_group": "Pnma", "property": "point defect", "of": {"defect": "Zr on Sc's site"}, "method": {"name": "HSE06 supercell at one k-point, with the atoms held where r²SCAN left them after a search in PBEsol, and corrected for its size", "program": "VASP 6.6.1, with our DFT code for the band gap and the permittivities, and pydefect 0.10.1 for the correction", "known_error": "Twenty donors' levels were 0.13 eV from measured ones on average, but the eight deeper than 0.1 eV were 0.3 off and the worst 1.2."}, "notes": ["Charges from +1 to −1 were calculated, in a supercell of 80 atoms whose images lie 11.4 Å apart. There, at one mean-value k-point, away from Γ, VASP relaxed eight defect structures with PBEsol, and then, with r²SCAN, the best at each charge that the defect held. A relaxation stops, often at its first step in the second functional, once it is predicted to gain under 4 meV more in the first or 8 meV in the second, and that gain is counted. One that runs out of steps may have up to 50 meV left. The size correction (after Kumagai and Oba) uses a static permittivity of 29 to 31 by axis.", "Only the nearest neighbours are listed, so longer bonds may be left out.", "The remaining notes are on the crystal's structure and ground state.", "The gap in r²SCAN is typically 20 to 30% too narrow, by our tests."], "caution": "Some of these results are doubtful; see the notes after them.", "structure": {"cell": {"a": 5.796, "b": 8.097, "c": 5.678}, "sites": [["La", "4c", 0.0438, 0.25, 0.4891], ["Sc", "4a", 0, 0, 0], ["O", "4c", 0.4679, 0.25, 0.598], ["O", "8d", 0.2042, 0.5522, 0.7043]], "relaxed_in": "r²SCAN", "starting_structure": "a measured one from the Crystallography Open Database"}, "values": {"host_band_gap_eV": 5.85, "stable_charges": [1, 0], "further_charges_may_be_stable": true, "transition_levels": [{"charges": "+1/0", "above_valence_band_eV": 5.37, "below_conduction_band_eV": 0.47}]}, "ground_state": {"method": "r²SCAN", "program": "our DFT code", "energy_above_hull_meV_per_atom": 0, "magnetic_order": "none"}, "notes_on_the_results": {"notes": ["VASP then ran HSE06 on three of the defect's structures and on the perfect cell, with the atoms held. Those are the states that were stable in r²SCAN or might become so, and the hybrid hasn't tested any other charge. The valence-band top is the perfect cell's highest level, moved by r²SCAN's step from its k-point to the true top, and the gap of 5.8 eV is HSE06's by our DFT code.", "As the Fermi level rises through the gap, the defect's charge goes from +1 to 0. (+1/0) lies 5.37 eV above the valence-band top and 0.47 eV below the conduction-band bottom. No negative state was found to be stable in the gap.", "Counting from the valence-band top, the study from r²SCAN's energies, in the same gap, has (+1/0) at 5.17 eV.", "At a charge of +1, it has 6 O at 2.09 Å, where Sc had 6 O at 2.11 Å. At a charge of 0, with one unpaired electron and 65% of the atoms' spin on one Zr, it has 6 O at 2.14 Å, where Sc had 6 O at 2.11 Å.", "Where Zr has a partly filled d or f shell, its levels are less sure, since its structures and spins are r²SCAN's, and a hybrid too can misplace such a shell. Much of the conduction-band bottom lies on La, whose 4f levels r²SCAN misplaces, so the defect's levels are less sure than usual. At a charge of −1 the extra electrons spread widely from each of the search's usual starting structures that settled in PBEsol, whose conduction band lies too low. So four distorted starting structures were relaxed again at a k-point where that band lies 0.11 eV higher. None gave a settled structure with those electrons localised in the gap. A DX centre isn't ruled out.", "HSE06 often makes so wide a gap too narrow, by a few tenths of an eV or, in the widest, by over 2 eV, so levels may lie further from one edge or both than is given, and one just inside the true gap may be missed."]}, "run_times": {"this_property": ["Our DFT code, r²SCAN single point (20 atoms, 36 k-points): 10 s on 4 vCPUs (AMD EPYC).", "Our DFT code, HSE06 single point with band energies (20 atoms, 24 k-points, bands at 4 k-points): 71 s on 16 vCPUs (AMD EPYC).", "Our DFT code, r²SCAN single point with band energies (20 atoms, 90 k-points, bands at 4 k-points): 12 s on 4 vCPUs (AMD EPYC).", "Our DFT code, r²SCAN DFPT Γ-point phonons, permittivity and Born charges with their ground state (20 atoms, 36 k-points, further k-points of its own for the field's response): 31 s on 16 vCPUs (AMD EPYC).", "pydefect, finite-size charge corrections, 15 runs: 2 to 4 s each on 4 vCPUs, summing to 40 s.", "Its runs, timed or not, include those on the perfect crystal, and the semilocal search for the defect's structures."]}}